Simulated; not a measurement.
{"formula": "MnCO3", "space_group": "R-3c", "property": "the elastic constants, and the bulk, shear and Young's moduli", "method": {"name": "small strains, starting from the crystal as relaxed in PBE+U (U = 3.9 eV on Mn)", "program": "our DFT code", "run_in": "PBE+U", "as_run": ["Our DFT code strained the relaxed crystal, in PBE+U."], "by_quantity": ["bulk modulus: PBE+U, Hill's mean"], "in_general": "The cell is strained slightly along each independent direction, its atoms are relaxed, and the elastic constants are read from the stresses, in the ground state's own method and magnetic order. The moduli are Hill's means for a dense polycrystal at 0 K. They say how a perfect crystal gives at first, and nothing of when it yields or breaks. Our DFT code, VASP or ABINIT gives the forces and stresses, and our own scripts fit the constants to them. Outside our DFT code they also relax the atoms, and they correct VASP's stress for its cutoff."}, "notes": ["Our DFT code strained the relaxed crystal, in PBE+U."], "values": {"bulk_modulus_in_GPa": 95, "shear_modulus_in_GPa": 41, "Young's_modulus_in_GPa": 108}, "structure": {"cell": {"a": 4.847, "c": 15.974}, "sites": [["Mn", "6b", 0, 0, 0], ["C", "6a", 0, 0, 0.25], ["O", "18e", 0.2672, 0, 0.25]], "relaxed_in": "PBE+U (U = 3.9 eV on Mn)", "starting_structure": "a measured one from the Crystallography Open Database"}, "notes_on_the_results": {"notes": ["Elastic constants in GPa (atoms relaxed under strains of about 1%, x along a and y in the plane of a and b): C₁₁ = 187, C₁₂ = 80.0, C₁₃ = 61.8, C₃₃ = 109, C₄₄ = 35.3, C₁₄ = 12.0.", "A polycrystal, by Hill's mean: bulk modulus 94.7 GPa, shear modulus 41.1 GPa, Young's modulus 108 GPa, Poisson's ratio 0.31."]}, "run_times": {"this_calculation": ["Our DFT code, PBE+U relaxation in a fixed cell for the elastic constants, 5 runs (10 atoms, 196 k-points, spin-polarised): from 4 s (3 steps) to 69 s (6 steps) on 16 vCPUs, summing to 2.4 min."]}}